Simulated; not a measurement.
{"formula": "Na2O", "space_group": "Fm-3m", "property": "relaxed structure and ground state", "method": {"name": "B3LYP", "program": "dft", "in_general": "The crystal is relaxed with density functional theory in a plane-wave PAW code, using B3LYP, a hybrid functional that was fitted to molecules, with a fifth of exact exchange, with spin. DFT starts from a learned potential's guess (PET-MAD or PET-OMat) where that lies near the starting structure, and from the starting structure too where the guess goes far. A few collinear magnetic orders are tried wherever a moment survives, and the relaxation keeps the starting symmetry unless such an order lowers it. All this is at 0 K, for perfectly ordered crystals, without zero-point energy, spin–orbit coupling, a Hubbard U or long-range dispersion forces. Here r²SCAN relaxes each crystal first and searches its magnetic orders. B3LYP then relaxes it again on a coarser k-mesh, and its energy is corrected to the usual mesh by the change that r²SCAN shows between the two. In HSE06, where we tested it, that leaves an error of about 2 meV per atom in an insulator, and up to 20 in a metal. Where both functionals give a crystal no moments and a gap of over 0.15 eV, and r²SCAN shows that the coarser mesh displaces its structure, that is corrected in the same way."}, "values": {"volume_Å3_per_atom": 14.11, "density_g_per_cm3": 2.43, "formation_energy_eV_per_atom": -1.407, "band_gap_eV": 3.86, "least_direct_gap_eV": 3.86, "magnetic_order": "none"}, "structure": {"cell": {"a": 5.532}, "sites": [["Na", "8c", 0.25, 0.25, 0.25], ["O", "4a", 0, 0, 0]], "relaxed_in": "B3LYP", "starting_structure": "a measured one from the Crystallography Open Database", "before_relaxation": {"space_group": "Fm-3m", "cell": {"a": 5.55}, "sites": [["Na", "8c", 0.25, 0.25, 0.25], ["O", "4a", 0, 0, 0]]}}, "measured": ["Measured at an unlisted temperature: a = 5.550 Å (Zintl et al., Zeitschrift für Elektrochemie und angewandte physikalische Chemie 40, 588, 1934; COD 1010876). Cells that old were often given in kX units, and so may be 0.2% too short. The relaxed volume is 1.0% smaller."], "notes_on_the_results": {"notes": ["Relaxed Na₂O: space group Fm-3m, 3 atoms in the primitive cell, 14.11 Å³ per atom, 2.43 g/cm³", "Neighbours: Na has 4 O at 2.40 Å [NaO₄ tetrahedron]. O has 8 Na at 2.40 Å [ONa₈ cube]. The shortest Na–Na distance is 2.77 Å.", "Formation energy: −1.407 eV per atom, from bcc Na (space group Im-3m) and O₂ molecules.", "Magnetism: no moments.", "r²SCAN had relaxed the crystal to 13.85 Å³ per atom.", "Band gap (B3LYP): 3.86 eV, direct, at Γ. On this structure r²SCAN's gap is 2.55 eV, and direct."]}, "run_times": {"this_calculation": ["r²SCAN single point, 4 runs (3 atoms): from 4 s (1,024 k-points) to 5 s (6×6×6 k-mesh, spin-polarised) on 4 vCPUs, summing to 17 s.", "r²SCAN relaxation (3 atoms, 6×6×6 k-mesh, 4 steps): 4 s on 4 vCPUs (AMD EPYC).", "B3LYP relaxation (3 atoms, 5×5×5 k-mesh, 4 steps): 8 s on 16 vCPUs (Intel Xeon).", "r²SCAN single point with band energies, 2 runs (3 atoms, 6×6×6 k-mesh): 4 s (bands at 9 k-points) and 5 s (bands at 69 k-points) on 4 vCPUs.", "B3LYP single point with band energies (3 atoms, 6×6×6 k-mesh, bands at 1 k-point): 11 s on 16 vCPUs (Intel Xeon).", "Together these used 7.1 vCPU-minutes."]}}